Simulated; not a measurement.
{"formula": "Hf2Ir3Sn2", "space_group": "R3m", "property": "electric field gradients and quadrupole couplings", "method": {"name": "r²SCAN", "program": "dft", "known_error": "These runs use the DFT code's usual PAW data, as the ground state did."}, "notes": ["The gradients are for atoms at rest. Vzz is the tensor's principal value of largest size. A coupling is the size of eQVzz/h, for the isotope's tabulated quadrupole moment Q (Stone, IAEA, INDC(NDS)-0833, 2021). A site's number counts its element's sites in the structure's order.", "Spin–orbit coupling is left out, which can move the gradients at and beside Hf, Ir and Sn. In our tests it moved some heavy elements' by next to nothing, and Bi's in Bi₂Se₃ by over half.", "The gradients are those of the magnetic state, whose order, uneven filling of the orbitals or slight distortion can give a site a gradient or an asymmetry that the structure's symmetry forbids. Where it makes a site's atoms differ, the largest is given. An NQR line leaves out the hyperfine field of that order, which would split it.", "The remaining notes are on the crystal's structure and ground state.", "The magnetic orders were compared without spin–orbit coupling, which is strong on Ir, and can change which is lowest."], "caution": "The crystal's structure or ground state is in some doubt; see the notes after the results.", "structure": {"cell": {"a": 4.527, "c": 22.179}, "sites": [["Hf", "3a", 0, 0, 0], ["Hf", "3a", 0, 0, 0.4935], ["Ir", "3a", 0, 0, 0.1225], ["Ir", "3a", 0, 0, 0.6214], ["Ir", "3a", 0, 0, 0.8727], ["Sn", "3a", 0, 0, 0.2513], ["Sn", "3a", 0, 0, 0.744]], "relaxed_in": "r²SCAN", "starting_structure": "a calculated one, made by putting other elements into a structure from the Materials Project or the Crystallography Open Database and relaxing it with the learned potential PET-OMat"}, "values": {"sites": {"Hf1": {"Vzz_1e21_V_per_m2": -25.3, "asymmetry": 0.0, "isotope": "177Hf", "quadrupole_coupling_size_MHz": 2064, "highest_NQR_line_MHz": 442}, "Hf2": {"Vzz_1e21_V_per_m2": 23.6, "asymmetry": 0.0, "isotope": "177Hf", "quadrupole_coupling_size_MHz": 1923, "highest_NQR_line_MHz": 412}, "Ir1": {"Vzz_1e21_V_per_m2": 6.47, "asymmetry": 0.0, "Vzz_axis": "along c (along its bonds to Hf and Sn)", "isotope": "191Ir", "quadrupole_coupling_size_MHz": 128, "highest_NQR_line_MHz": 63.9}, "Ir2": {"Vzz_1e21_V_per_m2": -2.31, "asymmetry": 0.0, "Vzz_axis": "along c (along its bonds to Hf and Sn)", "isotope": "191Ir", "quadrupole_coupling_size_MHz": 45.5, "highest_NQR_line_MHz": 22.8}, "Ir3": {"Vzz_1e21_V_per_m2": 0.64, "asymmetry": 0.0, "Vzz_axis": "along c (along its bonds to Hf and Sn)", "isotope": "191Ir", "quadrupole_coupling_size_MHz": 12.7, "highest_NQR_line_MHz": 6.35}, "Sn1": {"Vzz_1e21_V_per_m2": 5.99, "asymmetry": 0.0}, "Sn2": {"Vzz_1e21_V_per_m2": -3.03, "asymmetry": 0.0}}}, "ground_state": {"method": "r²SCAN", "program": "dft", "energy_above_hull_meV_per_atom": 77, "magnetic_order": "ferromagnetic"}, "notes_on_the_results": {"notes": ["By Löwdin's projections in the DFT code, Ir1's d orbitals hold 8.10 electrons, and dxy + dx²−y² − (dxz + dyz)/2 − dz² is +0.06, with z along the axis of Vzz; Ir2's d orbitals hold 8.13 electrons, and dxy + dx²−y² − (dxz + dyz)/2 − dz² is −0.01, with z along the axis of Vzz; Ir3's d orbitals hold 8.14 electrons, and dxy + dx²−y² − (dxz + dyz)/2 − dz² is −0.03, with z along the axis of Vzz. These counts move charge from anions to cations, so they compare only between sites with like neighbours, and to about 0.03 electron. A positive imbalance makes Vzz more positive, but uneven p orbitals, which aren't counted, often outweigh it.", "The gradient at Ir1, Ir2 and Ir3 is less sure than the known error says.", "At Hf1, Hf2, Sn1 and Sn2, a coarser mesh of k-points may change the gradient by up to a quarter, or by 0.04 × 10²¹ V/m² where it is small.", "The remaining notes are on the crystal's structure and ground state.", "DFT often gives a metal weak moments that the real one lacks, so this one's may not be real."]}, "run_times": {"this_property": ["r²SCAN single point with electric field gradients (7 atoms, 2,916 k-points, spin-polarised): 2.8 min on 16 vCPUs (Intel Xeon).", "r²SCAN single point with electric field gradients on a coarser k-mesh as a check (7 atoms, 1,372 k-points, spin-polarised): 3.3 min on 4 vCPUs (Intel Xeon).", "r²SCAN single point (7 atoms, 864 k-points, spin-polarised): 51 s on 16 vCPUs (Intel Xeon).", "Together these used 72 vCPU-minutes."]}}